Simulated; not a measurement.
{"formula": "Na4CuPu3S8", "space_group": "R-3m", "property": "magnetic ground state among collinear orders", "method": {"name": "r²SCAN", "program": "dft", "known_error": "On compounds of Ce, Yb and the actinides in our tests, it told rightly whether a magnet has a net moment or is an antiferromagnet in 29 of 41, and gave moments to 30 of 43 that have no magnetic order."}, "notes": ["The moments are spins alone, and a site's is that within a sphere whose radius is about 0.4 of its atom's shortest bond.", "A label such as S1 counts that element's sites, in the structure's order.", "The values with spin–orbit coupling rest on a further run, with no atom moved and the spins started along c. All the others leave it out. A small change in an actinide's spin doesn't show that the coupling matters little.", "The polarisation is averaged over about 0.1 eV.", "A partly filled 5f shell has several states in r²SCAN, and a calculation can end in one that is up to 0.1 eV per atom above the lowest, with another gap and another ranking of the magnetic orders.", "The moments on plutonium are the spins alone, without the orbital moment, which opposes the spin and is usually as large or larger. The real moments on plutonium, and their order, may be quite different, or they may vanish. With five 5f electrons plutonium's real moment is about 1 μB at most, and with six it is zero, so a larger spin here doesn't mean a larger real moment.", "r²SCAN can give a metal moments that are too large, or that the real one lacks, and can choose the wrong order."], "caution": "Some of these results are doubtful; see the notes after them.", "values": {"magnetic_order": "ferromagnetic", "kind_of_order_is_decided_in_this_method": false, "net_moment_μB_per_formula_unit": 13.0, "magnetisation_T": 0.43, "site_moments_μB": {"Cu": -0.25, "Pu": 4.37, "S1": -0.08, "S2": -0.1}, "spin_polarisation_at_fermi_level_percent": 100, "whole_band_gap_of_the_insulating_spin_eV": 2.16, "with_spin_orbit": {"sizes_of_spin_moments_μB": {"Cu": 0.2, "Pu": 4.15}, "net_spin_moment_μB_per_formula_unit": 12.52}, "without_it_on_the_same_k_points": {"sizes_of_spin_moments_μB": {"Cu": 0.25, "Pu": 4.36}, "net_spin_moment_μB_per_formula_unit": 13.0}, "list_of_orders": [{"order": "parallel spins", "energy_meV_per_magnetic_atom": 0}, {"order": "spins opposed in none of the Pu–Pu pairs at 3.95 Å and all at 6.96 Å", "energy_meV_per_magnetic_atom": 2.4}, {"order": "spins opposed in 1/3 of the Pu–Pu pairs at 3.95 Å and 1/6 at 6.96 Å", "energy_meV_per_magnetic_atom": 52}, {"order": "spins opposed in 1/3 of the Pu–Pu pairs at 3.95 Å and 1/3 at 6.96 Å", "energy_meV_per_magnetic_atom": 52}]}, "structure": {"cell": {"a": 7.902, "c": 19.728}, "sites": [["Na", "3a", 0, 0, 0], ["Na", "9e", 0.5, 0, 0], ["Cu", "3b", 0, 0, 0.5], ["Pu", "9d", 0.5, 0, 0.5], ["S", "6c", 0, 0, 0.2456], ["S", "18h", 0.1629, 0.8371, 0.5736]], "relaxed_in": "r²SCAN", "starting_structure": "a calculated one from the Alexandria database"}, "ground_state": {"method": "r²SCAN", "program": "dft", "energy_above_hull_meV_per_atom": 72}, "notes_on_the_results": {"notes": ["By their coarse meshes of k-points, the list's energies can be several meV off.", "The magnetic order is undecided, since the lowest states are too close to rank with confidence. One of them has opposed spins and no net moment, and the values are for another.", "This is the lowest state found from eight collinear starts. The list's distances and energies, per Pu, are from rougher runs with fewer k-points, on the structure relaxed from parallel spins. With the full k-points, and relaxed only where that promised a gain, the best other state lies 2.3 meV per Pu higher. The list leaves out further states, from +65 up.", "It is a half-metal, with its gap in the minority spin. r²SCAN puts the filled 5f levels of plutonium too high and the empty ones too low, which can close a gap, and then makes its magnetic order and spin polarisation unreliable."]}}